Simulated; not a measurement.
{"formula": "La2Co3NiAs4", "space_group": "P-4m2", "property": "electric field gradients and quadrupole couplings", "method": {"name": "r²SCAN", "program": "our DFT code", "known_error": "In our tests on 74 crystals, none a known magnet or with a U, 83 quadrupole couplings lay typically 10% from the measured ones, but small ones can be far off, and in four salts with nearly degenerate d orbitals Fe's Mössbauer splittings were mostly 1.6 to 3 times too large."}, "notes": ["The gradients are for atoms at rest. Vzz is the tensor's principal value of largest size. A coupling is the size of eQVzz/h, for the isotope's tabulated quadrupole moment Q (Stone, IAEA, INDC(NDS)-0833, 2021). A site's number counts its element's sites in the structure's order.", "The gradient at Ni is less sure than the known error says. In our repeats of gradients over 0.3 × 10²¹ V/m² that passed our other checks, our DFT code's and VASP's sizes differed by over a quarter at 17 of 48 sites of Ni and 12 of 44 of Ir, against 4% of all others.", "At La, Co1, Co2 and Ni, a coarser mesh of k-points may change the gradient by up to a quarter, or by 0.04 × 10²¹ V/m² where it is small.", "The gradients are those of the magnetic state, whose order, uneven filling of the orbitals or slight distortion can give a site a gradient or an asymmetry that the structure's symmetry forbids. Where it makes a site's atoms differ, the largest is given. An NQR line leaves out the hyperfine field of that order, which would split it.", "The remaining notes are on the crystal's structure and ground state.", "r²SCAN puts the magnetic metals Cr, Fe and Co too low in energy beside many of their compounds, so one that has been made can seem unstable, most of all where that element is among its competing phases.", "r²SCAN can give a metal moments that are too large, or that the real one lacks, and can choose the wrong order."], "caution": "The crystal's structure or ground state is in some doubt; see the notes after the results.", "structure": {"cell": {"a": 4.21, "c": 9.484}, "sites": [["La", "2g", 0, 0.5, 0.2514], ["Co", "1a", 0, 0, 0], ["Co", "2g", 0, 0.5, 0.61], ["Ni", "1b", 0.5, 0.5, 0], ["As", "1c", 0.5, 0.5, 0.5], ["As", "1d", 0, 0, 0.5], ["As", "2g", 0, 0.5, 0.8648]], "relaxed_in": "r²SCAN", "starting_structure": "a calculated one from the Alexandria database"}, "values": {"sites": {"La": {"Vzz_1e21_V_per_m2": -0.55, "asymmetry": 0.68, "isotope": "139La", "quadrupole_coupling_size_MHz": 2.72, "highest_NQR_line_MHz": 0.554}, "Co1": {"Vzz_1e21_V_per_m2": -5.19, "asymmetry": 0.0, "isotope": "59Co", "quadrupole_coupling_size_MHz": 52.7, "highest_NQR_line_MHz": 11.3}, "Co2": {"Vzz_1e21_V_per_m2": -4.14, "asymmetry": 0.05, "isotope": "59Co", "quadrupole_coupling_size_MHz": 42.0, "highest_NQR_line_MHz": 9.0}, "Ni": {"Vzz_1e21_V_per_m2": -2.98, "asymmetry": 0.0, "isotope": "61Ni", "quadrupole_coupling_size_MHz": 11.7, "highest_NQR_line_MHz": 5.83}, "As1": {"Vzz_1e21_V_per_m2": -9.37, "asymmetry": 0.0, "Vzz_axis": "along c", "isotope": "75As", "quadrupole_coupling_size_MHz": 70.5, "highest_NQR_line_MHz": 35.2}, "As2": {"Vzz_1e21_V_per_m2": -9.77, "asymmetry": 0.0, "Vzz_axis": "along c", "isotope": "75As", "quadrupole_coupling_size_MHz": 73.5, "highest_NQR_line_MHz": 36.7}, "As3": {"Vzz_1e21_V_per_m2": 1.08, "asymmetry": 0.51, "Vzz_axis": "along c (towards a neighbouring Co)", "isotope": "75As", "quadrupole_coupling_size_MHz": 8.16, "highest_NQR_line_MHz": 4.25}}}, "ground_state": {"method": "r²SCAN", "program": "our DFT code", "energy_above_hull_meV_per_atom": 51, "magnetic_order": "antiferromagnetic", "kind_of_order_is_decided_in_this_method": false}, "notes_on_the_results": {"notes": ["By Löwdin's projections, As1's p orbital along the axis of Vzz holds 1.31 electrons, and the two across it 1.15 each on average; As2's p orbital along the axis of Vzz holds 1.31 electrons, and the two across it 1.15 each on average; As3's p orbital along the axis of Vzz holds 1.28 electrons, and the two across it 1.30 each on average. These counts move charge from anions to cations, so they compare only between sites with like neighbours, and to about 0.03 electron. In our tests an imbalance of under 0.2 electron followed the gradient poorly.", "The remaining notes are on the crystal's structure and ground state.", "The magnetic order is undecided, since the lowest states are too close to rank with confidence."]}, "run_times": {"this_property": ["Our DFT code, r²SCAN single point with electric field gradients, 2 runs (20 atoms, spin-polarised): 79 s (288 k-points) and 1.8 min (576 k-points) on 16 vCPUs (AMD EPYC).", "Our DFT code, r²SCAN single point (20 atoms, 288 k-points, spin-polarised): 86 s on 16 vCPUs (AMD EPYC).", "Together these used 73 vCPU-minutes."]}}